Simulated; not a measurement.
{"formula": "SrRhGa3", "space_group": "I4mm", "property": "optical response and colour of a metal", "method": {"name": "r²SCAN", "program": "dft", "known_error": "In our tests on 21 metals, its reflectance near 633 nm missed the measured one by 4 percentage points in the median, but by 19 to 28 in copper, TiN and AuAl₂, and in an earlier test by 38 in VN."}, "notes": ["The spectrum is that of independent particles, without local fields or spin–orbit coupling. The free electrons' damping isn't calculated, but taken as 0.1 eV. The transitions between bands are smeared by 0.1 eV, and their lifetimes, which would smooth peaks and dips, are left out.", "A reflectance is a flat surface's at normal incidence, and the colour is that of its mirror reflection in daylight. They and ε are means over polarisations. The film is free-standing and has that mean ε, and the sunlight is AM1.5G. The sphere is far smaller than the wavelength, and a value for a range is a mean over photon energy.", "The lowest plasmon is taken as the first energy at which ε₁ rises through zero with an ε₂ under 2, or under 5 if that zero is sharp. The strongest peak of energy loss can lie far higher. Over 8 eV ε₁ often grazes zero, so the plasmon can be many eV wide, and another zero could have counted. Its energy hasn't been tested against measurement."], "structure": {"cell": {"a": 4.366, "c": 10.585}, "sites": [["Sr", "2a", 0, 0, 0], ["Rh", "2a", 0, 0, 0.3679], ["Ga", "2a", 0, 0, 0.6007], ["Ga", "4b", 0, 0.5, 0.2541]], "relaxed_in": "r²SCAN", "starting_structure": "a calculated one from the Open Quantum Materials Database"}, "values": {"unscreened_plasma_energy_of_free_electrons_eV": 5.38, "least_unscreened_plasma_energy_over_polarisations_eV": 4.53, "polarisation_of_plasmon_and_onset": "across c", "lowest_plasmon_eV": 12.92, "interband_onset_eV": null, "reflectance_percent": {"450 nm": 54, "550 nm": 68, "633 nm": 74, "650 nm": 75}, "permittivity_at_633_nm": {"ε1": -15, "ε2": 13}, "interband_ε2": {"0.5 eV": 58, "0.75 eV": 40, "1 eV": 45, "1.25 eV": 44, "1.5 eV": 30, "2 eV": 12, "3 eV": 6.4, "5 eV": 5.4}, "plasmonic_quality_−ε1/ε2_at_633_nm": 1.2, "colour_CIELAB": {"L*": 86, "a*": 1, "b*": 12, "C*": 12}, "sunlight_absorbed_by_an_opaque_piece_percent": 30, "daylight_through_a_10_nm_film_percent": 35, "width_of_hyperbolic_range_eV": 0.0, "absorption_of_a_small_sphere_in_water_um2_per_um3": {"400 to 700 nm": 27, "700 to 1350 nm": 3.3}, "mean_interband_ε2_from_800_to_2500_nm": 43}, "ground_state": {"method": "r²SCAN", "program": "dft", "energy_above_hull_meV_per_atom": 63, "magnetic_order": "none"}, "notes_on_the_results": {"notes": ["The free electrons' plasma energy is 5.38 eV (5.8 across c and 4.5 along c). The plasmon is given for light polarised across c, where the crystal conducts best. With the transitions between bands, the lowest plasmon lies at 12.92 eV, where that polarisation's ε₁ rises through zero and ε₂, with the free electrons' part, is 0.70.", "Up to 8 eV, the mean ε₂ of the transitions between bands has local peaks of 58 at 0.5 eV and 7.9 at 3.6 eV. For light polarised across c, the ε₂ of the transitions between bands is already over 1 at 0.3 eV, the lowest energy that is looked at, so no onset is given. A clear window, in which it stays under 1 just above the plasmon, is looked for only where the plasmon lies under 5 eV.", "Between 0.5 and 5 eV, a small sphere of it in water absorbs with its most prominent peak at 3.12 eV, where its cross-section for each volume is 50 μm² per μm³ and ε is −3.6 + 5.2i for the polarisation that absorbs most. By 5 eV that cross-section has risen further, to 81. The sphere's plasmon needs ε₁ near −3.5 and a small ε₂.", "From 4.20 eV to 5.27 eV, ε₁ is negative for one polarisation and positive for another, and that is the widest of several such stretches. But to count as hyperbolic it has to be larger in size than ε₂ in both, and no such range is 0.05 eV wide. Within that stretch it comes nearest at 5.00 eV, where ε is −1.5 + 4.9i across c and 1.0 + 6.5i along c."]}, "run_times": {"this_property": ["r²SCAN single point with independent-particle optics (5 atoms, 576 k-points, 75 bands, k·p interpolation between the k-points): 36 s on 4 vCPUs (AMD EPYC)."]}}